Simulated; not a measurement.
{"formula": "Ba5Bi3", "space_group": "P6_3/mcm", "property": "dielectric response", "method": {"name": "PBEsol perturbation theory, at 0 K", "program": "dft", "known_error": "In our tests of PBEsol on magnetic insulators, nearly all with a U, the electronic permittivity was typically 17% above the measured one (17 crystals, whose mean errors ran from 5 to 40%), and the static one typically 15% off, mostly too high, and at worst by about 43% (19, many measured at room temperature)."}, "notes": ["The values leave out spin–orbit coupling.", "The remaining notes are on the crystal's structure and ground state.", "Without spin–orbit coupling, the gap in r²SCAN+rVV10 of a compound of Pb, Bi or Po can be far wider than the real one, as it is in PbTe and Bi₂Te₃.", "With spin–orbit coupling a gap in r²SCAN+rVV10 is usually too narrow, so it needn't be nearer the real one than the gap without.", "r²SCAN+rVV10 can choose the wrong magnetic order, or give one to a crystal that really has none."], "caution": "The crystal's structure or ground state is in some doubt; see the notes after the results.", "values": {"static_permittivity": null, "electronic_permittivity": null, "ionic_permittivity": null, "refractive_index": null, "principal_refractive_indices": null, "birefringence": null, "reflectance_below_the_gap": null, "electronic_polarisability_Å3_per_formula_unit": null, "static_permittivity_tensor": null, "electronic_permittivity_tensor": null, "born_charges_e": null, "infrared_active_frequencies_cm-1": null, "permittivity_that_each_adds": null, "other_optical_frequencies_cm-1": null, "highest_polar_longitudinal_frequency_cm-1": null}, "structure": {"cell": {"a": 10.195, "c": 7.842}, "sites": [["Ba", "4d", "1/3", "2/3", 0], ["Ba", "6g", 0.2544, 0, 0.25], ["Bi", "6g", 0.6092, 0, 0.25]], "relaxed_in": "r²SCAN+rVV10", "starting_structure": "a calculated one from the Materials Project"}, "ground_state": {"method": "r²SCAN+rVV10", "program": "dft", "energy_above_hull_meV_per_atom": 0, "magnetic_order": "ferromagnetic", "kind_of_order_is_decided_in_this_method": false}, "notes_on_the_results": {"notes": ["No permittivity is given. In r²SCAN+rVV10 the gap is under 0.3 eV, so the crystal was relaxed again in PBEsol. These results are for that crystal, and the structure that is given is the one from which it began. The new cell is 2.7% smaller. In PBEsol the crystal has no gap, so it screens a steady field completely.", "The remaining notes are on the crystal's structure and ground state.", "The magnetic order is undecided, since a rougher run with opposed spins, which are slight within the atomic spheres, ended near or below parallel spins and wasn't followed up."]}, "run_times": {"this_property": ["PBEsol single point (16 atoms, 3×3×3 k-mesh, spin-polarised): 18 s on 4 vCPUs (AMD EPYC).", "PBEsol relaxation, 2 runs (16 atoms, spin-polarised): 10 s (80 k-points, 5 steps) and 14 s (175 k-points, 2 steps) on 16 vCPUs (AMD EPYC).", "PBEsol single point with band energies, 3 runs (16 atoms, 175 k-points, spin-polarised): from 26 s (bands at 64 k-points) to 36 s (bands at 18 k-points) on 16 vCPUs, summing to 95 s.", "Together these used 33 vCPU-minutes."]}}